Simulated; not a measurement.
{"formula": "Tb2Fe12P7", "space_group": "Pm", "property": "magnetic ground state among collinear orders", "method": {"name": "r²SCAN", "program": "our DFT code", "known_error": "On metals of V to Ni other than oxides and halides in our tests, it told rightly whether a magnet has a net moment or is an antiferromagnet in 82 of 96, made strong magnets' net moments 14% too large on average, and gave moments to 13 of 22 that have no magnetic order. Its competing phases and elements may have used any of our builds. Put on one zero, their energies agreed within 0.13 meV per atom in nine of ten, but about one magnetic run in fifty ended in another state."}, "notes": ["The moments are spins alone, and a site's is that within a sphere whose radius is about 0.4 of its atom's shortest bond.", "A label such as Fe2 counts that element's sites, in the structure's order.", "Moments that are too large can reverse the polarisation's sign, as they do in iron.", "Tb is calculated as trivalent, with its 4f electrons held in the core, so their moment and levels are left out. Its PAW file is pslibrary's, regenerated with an added f projector that was set by agreement with VASP.", "r²SCAN puts the magnetic metals Cr, Fe and Co too low in energy beside many of their compounds, so one that has been made can seem unstable, most of all where that element is among its competing phases.", "In our tests r²SCAN made most magnetic metals' net moments too large, a few by over half. A weak moment can be several times too large, and even a large one may not be real."], "caution": "Some of these results are doubtful; see the notes after them.", "values": {"magnetic_order_without_4f_moments": "ferrimagnetic", "kind_of_order_is_decided_in_this_method": false, "net_moment_without_4f_moments_μB_per_formula_unit": 4.16, "magnetisation_without_4f_moments_T": 0.18, "site_moments_without_4f_moments_μB": {"Fe2": 1.68, "Fe4": -2.53, "Fe1": 2.52, "Fe6": -2.08, "Fe5": 1.26, "Fe3": 2.32, "Fe11": -2.0, "Fe8": 2.42, "Fe7": -1.91, "Fe10": -2.82, "Fe12": 2.76, "Fe9": 2.78, "P6": 0.04}, "spin_polarisation_at_fermi_level_percent_without_4f_moments": -15, "list_of_orders": [{"order": "the ground state's order (spins opposed in none of the Fe–Fe pairs at 2.52 Å, 1/3 at 2.62 Å, 1/3 at 2.65 Å, none at 2.70 Å, 2/3 at 2.73 Å, all at 2.75 Å, 1/3 at 4.22 Å and 2/3 at 4.27 Å)", "energy_meV_per_magnetic_atom": -45}, {"order": "spins opposed in none of the Fe–Fe pairs at 2.52 Å, 1/3 at 2.62 Å, 1/3 at 2.65 Å, none at 2.70 Å, 2/3 at 2.73 Å, all at 2.75 Å, 1/3 at 4.22 Å and 1/3 at 4.27 Å", "energy_meV_per_magnetic_atom": -40}, {"order": "spins opposed in none of the Fe–Fe pairs at 2.52 Å, none at 2.62 Å, 2/3 at 2.65 Å, 1/3 at 2.70 Å, 1/3 at 2.73 Å, 1/3 at 2.75 Å, none at 4.22 Å and 2/3 at 4.27 Å", "energy_meV_per_magnetic_atom": -17.0}, {"order": "spins opposed in none of the Fe–Fe pairs at 2.52 Å, none at 2.62 Å, none at 2.65 Å, all at 2.70 Å, all at 2.73 Å, all at 2.75 Å, none at 4.22 Å and none at 4.27 Å", "energy_meV_per_magnetic_atom": -5.6}, {"order": "parallel spins", "energy_meV_per_magnetic_atom": 0}, {"order": "spins opposed in all of the Fe–Fe pairs at 2.52 Å, all at 2.62 Å, none at 2.65 Å, none at 2.70 Å, none at 2.73 Å, all at 2.75 Å, none at 4.22 Å and none at 4.27 Å", "energy_meV_per_magnetic_atom": 4.4}]}, "structure": {"cell": {"a": 9.248, "b": 3.603, "c": 9.291, "beta": 119.26}, "sites": [["Tb", "1a", 0, 0, 0], ["Tb", "1b", 0.3326, 0.5, 0.6724], ["Fe", "1a", 0.0874, 0, 0.3835], ["Fe", "1a", 0.2942, 0, 0.91], ["Fe", "1a", 0.3883, 0, 0.2149], ["Fe", "1a", 0.6184, 0, 0.7126], ["Fe", "1a", 0.7792, 0, 0.1772], ["Fe", "1a", 0.8207, 0, 0.61], ["Fe", "1b", 0.049, 0.5, 0.7662], ["Fe", "1b", 0.2308, 0.5, 0.2863], ["Fe", "1b", 0.5521, 0.5, 0.1333], ["Fe", "1b", 0.5766, 0.5, 0.4693], ["Fe", "1b", 0.7071, 0.5, 0.9438], ["Fe", "1b", 0.8978, 0.5, 0.4339], ["P", "1a", 0.0829, 0, 0.6362], ["P", "1a", 0.3742, 0, 0.4575], ["P", "1a", 0.5459, 0, 0.9306], ["P", "1a", 0.6691, 0, 0.3394], ["P", "1b", 0.2534, 0.5, 0.0346], ["P", "1b", 0.7939, 0.5, 0.7505], ["P", "1b", 0.9409, 0.5, 0.2023]], "relaxed_in": "r²SCAN", "starting_structure": "a calculated one from the Materials Project"}, "measured": ["The measured magnetic order of its Tb atoms is antiferromagnetic, in a triangular pattern, k = (1/3, 1/3, 0), by neutron diffraction, on a powder, at low temperature, for the crystal whose published structure has space group P-6 (Reehuis et al., Journal of Magnetism and Magnetic Materials, 1998). The calculation holds the 4f electrons of Tb in the core, and so leaves out their moments.", "A real order can be non-collinear, or repeat over a longer distance than any of the few arrangements that are calculated."], "ground_state": {"method": "r²SCAN", "program": "our DFT code", "energy_above_hull_meV_per_atom": 35}, "notes_on_the_results": {"notes": ["By their coarse meshes of k-points, the list's energies can be several meV off.", "The polarisation is averaged over about 0.1 eV, and is negative since it favours the minority spin.", "The crystal's relaxation began in space group P-6 with 21 atoms in the primitive cell, and didn't keep that symmetry.", "The magnetic order is undecided, since the lowest states are too close to rank with confidence. One of them has opposed spins and no net moment, and the values are for another. Spins are parallel out to 2.61 Å, and opposed in all of the Fe11–Fe5 pairs at 2.64 Å and in none of the Fe5–Fe9 pairs at 2.64 Å.", "This is the lowest state found from 40 collinear starts. The list's distances and energies, per Fe, are from rougher runs with fewer k-points, on one structure from earlier in the search, far from the final one. With the two compared states relaxed and with the full k-points, this state lies 36 meV per Fe below parallel spins. The list leaves out further states, from +16.4 up.", "By our own fit to the orders' energies, the couplings compete. So a non-collinear order, which this search leaves out, is likely to be lower."]}}